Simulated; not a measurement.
{"formula": "Cu2NiSn", "space_group": "Pmmn", "property": "relaxed structure and formation energy", "method": {"name": "r²SCAN", "program": "dft", "known_error": "On alloys and other crystals with few anions or none in our tests, it missed measured formation enthalpies by 0.05 eV per atom and volumes by 1.5% on average. Its competing phases and elements may have used any of our builds. Put on one zero, their energies agreed within 0.13 meV per atom in nine of ten, but about one magnetic run in fifty ended in another state."}, "notes": ["A learned potential took the relaxation's first steps, and DFT finished it. No distortion of lower symmetry was looked for, except any that an order of spins or orbitals brings, so the crystal may be unstable against one.", "The values with spin–orbit coupling rest on a further run, with no atom moved. All the others leave it out.", "The hull is built from a list of measured and predicted phases of these elements, in the same method. Most of those were relaxed by a learned potential and then loosely by DFT, which in a few left the potential's cell as it was.", "In our tests the cohesive energies of 22 transition metals missed by 0.4 eV per atom on average, and a compound carries its elements' errors in proportion.", "The states at the Fermi level are averaged over about 0.1 eV.", "The formation energy is relative to fcc Cu, ferromagnetic fcc Ni and grey Sn.", "r²SCAN puts grey tin, the reference for Sn, about 0.1 eV per atom too far below white tin, the metal (against the real difference in Mehl et al., arXiv:2010.07168). So a metal's formation energy can be about 0.1 eV too high for each Sn atom, as our fit to measured intermetallics also finds, with a wide scatter. That changes its energy above the hull only where elemental Sn is a competing phase."], "values": {"formation_energy_eV_per_atom": -0.02, "energy_above_hull_meV_per_atom": 88, "cohesive_energy_eV_per_atom": 3.95, "band_gap_eV": 0.0, "states_at_fermi_level_per_eV_per_atom": 0.39, "unenhanced_sommerfeld_coefficient_mJ_per_K2_per_mol_of_atoms": 0.91, "density_g_per_cm3": 9.43, "volume_Å3_per_atom": 13.4, "magnetic_order": "none", "formation_energy_with_spin_orbit_eV_per_atom": -0.018, "band_gap_with_spin_orbit_eV": 0.0, "states_at_fermi_level_with_spin_orbit_per_eV_per_atom": 0.39, "dimensions_of_bonding": 3, "is_polar": false, "nearest_neighbours_Å": {"Cu–Cu": 2.55, "Ni–Sn": 2.62}, "neighbours": {"Cu": "4 Cu (2 at 2.55, 1 at 2.61 and 1 at 2.63 Å), 4 Ni (1 at 2.62, 2 at 2.67 and 1 at 2.81 Å) and 4 Sn (2 at 2.70, 1 at 2.71 and 1 at 2.73 Å) [anticuboctahedron]", "Ni": "4 Sn at 2.62 Å and 8 Cu (2 at 2.62, 4 at 2.67 and 2 at 2.81 Å) [anticuboctahedron]", "Sn": "4 Ni at 2.62 Å and 8 Cu (4 at 2.70, 2 at 2.71 and 2 at 2.73 Å) [anticuboctahedron]"}, "shortest_distances_of_other_pairs_Å": {"Sn–Sn": 3.67, "Ni–Ni": 3.74}, "lowest_mixture_of_other_formulas": [{"formula": "Cu", "share_of_atoms": 0.453}, {"formula": "Ni6Sn5", "space_group": "C2/c", "share_of_atoms": 0.344, "formation_energy_eV_per_atom": -0.226, "structure_is_from": "our own calculations"}, {"formula": "Ni4Cu3Sn6", "space_group": "Cm", "share_of_atoms": 0.203, "formation_energy_eV_per_atom": -0.147, "structure_is_from": "our own calculations"}], "energy_above_that_mixture_meV_per_atom": 88}, "measured": ["Measured on Cu2NiSn (alloy, Fm-3m): formation enthalpy -56.39 kJ/mol, or -0.1461 eV/atom (298 K, tin solution drop calorimetry).", "Measured on Cu2NiSn (alloy, Fm-3m): formation enthalpy -56.39 kJ/mol (298 K, tin solution drop calorimetry).", "Measured on Cu2NiSn (Fm-3m): volume 13.26 Å³/atom (diffraction)."], "structure": {"origin_choice": 2, "cell": {"a": 4.292, "b": 5.239, "c": 4.768}, "sites": [["Cu", "4e", 0.25, 0.0011, 0.1451], ["Ni", "2a", 0.25, 0.25, 0.6673], ["Sn", "2b", 0.25, 0.75, 0.6472]], "relaxed_in": "r²SCAN", "before_relaxation": {"source": "a calculated one from the Open Quantum Materials Database", "space_group": "Pmmn", "origin_choice": 2, "cell": {"a": 4.324, "b": 5.297, "c": 4.817}, "sites": [["Cu", "4e", 0.25, 0.001, 0.1453], ["Ni", "2a", 0.25, 0.25, 0.6702], ["Sn", "2b", 0.25, 0.75, 0.6463]]}}, "notes_on_the_results": {"notes": ["Another structure of this formula, one from the Materials Project in space group Fm-3m, lies 96 meV per atom above the crystal.", "No lower state came from starting with parallel or opposed spins."]}, "run_times": {"relaxation_and_ground_state": ["The learned potential PET-OMat, first guess at the structure, which DFT may not use (8 atoms): 7 s on 4 vCPUs (Intel Xeon).", "r²SCAN single point, 9 runs (8 atoms): from 11 s (300 k-points, light settings) to 26 s (300 k-points, spin-polarised, light settings) on 4 vCPUs (AMD EPYC), summing to 2.5 min.", "r²SCAN single point, 4 runs (16 atoms, spin-polarised, light settings): from 13 s (168 k-points) to 20 s (150 k-points) on 16 vCPUs (AMD EPYC), summing to 64 s.", "r²SCAN relaxation, 2 runs (8 atoms): 10 s (360 k-points, 6 steps) and 12 s (864 k-points, 4 steps) on 16 vCPUs (AMD EPYC).", "r²SCAN single point with band energies (8 atoms, 420 k-points, bands at 330 k-points): 10 s on 16 vCPUs (AMD EPYC).", "r²SCAN single point with density of states (8 atoms, 216 k-points, 1,728-point k-mesh for the density of states): 14 s on 16 vCPUs (AMD EPYC).", "r²SCAN+SOC single point with density of states (8 atoms, 216 k-points, 1,728-point k-mesh for the density of states): 36 s on 16 vCPUs (AMD EPYC).", "Together these used 49 vCPU-minutes."]}}